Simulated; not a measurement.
{"formula": "ZnNiMnF6", "space_group": "P-31c", "property": "magnetic ground state among collinear orders", "method": {"name": "r²SCAN+U (U = 2.4 eV on Ni and 1.7 eV on Mn)", "program": "dft", "known_error": "On oxides and halides with a U in our tests, it told rightly whether a magnet has a net moment or is an antiferromagnet in 158 of 184, missed measured ordered moments by 0.3 μB on average, and gave an order to 10 of 11 that really have none. Its competing phases and elements may have used any of our builds. Put on one zero, their energies agreed within 0.13 meV per atom in nine of ten, but about one magnetic run in fifty ended in another state."}, "notes": ["The moments are spins alone, and a site's is that within a sphere whose radius is about 0.4 of its atom's shortest bond.", "In our tests on five chlorides and bromides, the gap in r²SCAN with a U was up to 1.5 eV too narrow. We have tested no fluoride, whose gap may be several eV too narrow."], "caution": "Some of these results are doubtful; see the notes after them.", "structure": {"cell": {"a": 5.171, "c": 9.19}, "sites": [["Zn", "2c", "1/3", "2/3", 0.25], ["Ni", "2d", "2/3", "1/3", 0.25], ["Mn", "2b", 0, 0, 0], ["F", "12i", 0.003, 0.3434, 0.632]], "relaxed_in": "r²SCAN+U (U = 2.4 eV on Ni and 1.7 eV on Mn)", "starting_structure": "a calculated one from the Alexandria database"}, "values": {"magnetic_order": "ferrimagnetic", "kind_of_order_is_decided_in_this_method": true, "net_moment_μB_per_formula_unit": 3.0, "magnetisation_T": 0.33, "site_moments_μB": {"Ni": -1.74, "Mn": 4.3}, "list_of_orders": [{"order": "the ground state's order (spins opposed in all of the Mn–Ni pairs at 3.77 Å, none of the Mn–Mn pairs at 4.59 Å and none of the Ni–Ni pairs at 5.48 Å)", "energy_meV_per_magnetic_atom": -20}, {"order": "spins opposed in 2/3 of the Mn–Ni pairs at 3.77 Å, none of the Mn–Mn pairs at 4.59 Å and 2/3 of the Ni–Ni pairs at 5.48 Å", "energy_meV_per_magnetic_atom": -13.6}, {"order": "spins opposed in half of the Mn–Ni pairs at 3.77 Å, all of the Mn–Mn pairs at 4.59 Å and all of the Ni–Ni pairs at 5.48 Å", "energy_meV_per_magnetic_atom": -10.5}, {"order": "parallel spins", "energy_meV_per_magnetic_atom": 0}]}, "ground_state": {"method": "r²SCAN+U", "program": "dft", "energy_above_hull_meV_per_atom": 10}, "notes_on_the_results": {"notes": ["By their coarse meshes of k-points, the list's energies can be several meV off.", "Spins are opposed in all of the Mn–Ni pairs at 3.77 Å and in none of the Mn–Mn pairs at 4.59 Å.", "This is the lowest state found from eight collinear starts. The list's distances and energies, per Ni or Mn atom, are from rougher runs with fewer k-points, on the structure relaxed from parallel spins. With the full k-points, and relaxed only where that promised a gain, this state lies 20 meV per Ni or Mn atom below parallel spins. Relaxing this order promised next to no gain, so its structure is the one to which the parallel start relaxed. The list leaves out further states, from −10.4 up."]}}